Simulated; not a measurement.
{"formula": "Sc3RuSi3", "space_group": "Pnma", "property": "optical response and colour of a metal", "method": {"name": "r²SCAN", "program": "dft", "known_error": "In our tests on 21 metals, its reflectance near 633 nm missed the measured one by 4 percentage points in the median, but by 19 to 28 in copper, TiN and AuAl₂, and in an earlier test by 38 in VN."}, "notes": ["The spectrum is that of independent particles, without local fields or spin–orbit coupling. The free electrons' damping isn't calculated, but taken as 0.1 eV. The transitions between bands are smeared by 0.1 eV, and their lifetimes, which would smooth peaks and dips, are left out.", "A reflectance is a flat surface's at normal incidence, and the colour is that of its mirror reflection in daylight. They and ε are means over polarisations. The film is free-standing and has that mean ε, and the sunlight is AM1.5G. The sphere is far smaller than the wavelength, and a value for a range is a mean over photon energy.", "The lowest plasmon is taken as the first energy at which ε₁ rises through zero with an ε₂ under 2, or under 5 if that zero is sharp. The strongest peak of energy loss can lie far higher. Over 8 eV ε₁ often grazes zero, so the plasmon can be many eV wide, and another zero could have counted. Its energy hasn't been tested against measurement."], "structure": {"cell": {"a": 11.701, "b": 3.988, "c": 10.267}, "sites": [["Sc", "4c", 0.0195, 0.25, 0.1226], ["Sc", "4c", 0.1049, 0.25, 0.4212], ["Sc", "4c", 0.2982, 0.25, 0.1605], ["Ru", "4c", 0.1778, 0.25, 0.89], ["Si", "4c", 0.0449, 0.25, 0.6949], ["Si", "4c", 0.3225, 0.25, 0.514], ["Si", "4c", 0.3424, 0.25, 0.7516]], "relaxed_in": "r²SCAN", "starting_structure": "a calculated one from the Materials Project"}, "values": {"unscreened_plasma_energy_of_free_electrons_eV": 1.91, "least_unscreened_plasma_energy_over_polarisations_eV": 1.22, "polarisation_of_plasmon_and_onset": "along b", "lowest_plasmon_eV": 17.81, "interband_onset_eV": null, "reflectance_percent": {"450 nm": 45, "550 nm": 47, "633 nm": 50, "650 nm": 50}, "permittivity_at_633_nm": {"ε1": 3.7, "ε2": 19}, "interband_ε2": {"0.5 eV": 54, "0.75 eV": 41, "1 eV": 28, "1.25 eV": 25, "1.5 eV": 19, "2 eV": 18, "3 eV": 14, "5 eV": 9.4}, "colour_CIELAB": {"L*": 74, "a*": 2, "b*": 3, "C*": 4}, "sunlight_absorbed_by_an_opaque_piece_percent": 49, "daylight_through_a_10_nm_film_percent": 28, "width_of_hyperbolic_range_eV": 0.0, "absorption_of_a_small_sphere_in_water_um2_per_um3": {"400 to 700 nm": 15, "700 to 1350 nm": 5.8}, "mean_interband_ε2_from_800_to_2500_nm": 33}, "ground_state": {"method": "r²SCAN", "program": "dft", "energy_above_hull_meV_per_atom": 0, "magnetic_order": "none"}, "notes_on_the_results": {"notes": ["The free electrons' plasma energy is 1.91 eV (1.5 along a, 2.7 along b and 1.2 along c). The plasmon is given for light polarised along b, where the crystal conducts best. That polarisation's ε₁ first rises through zero at 0.47 eV, but with an ε₂ of 49 that is too damped to count as a plasmon. The lowest zero that is sharp, or has little loss, is the plasmon at 17.81 eV.", "For light polarised along b, the ε₂ of the transitions between bands is already over 1 at 0.3 eV, the lowest energy that is looked at, so no onset is given. A clear window, in which it stays under 1 just above the plasmon, is looked for only where the plasmon lies under 5 eV.", "At 633 nm, depending on the polarisation, it reflects 50% along a, 52% along b and 49% along c, a contrast of 3 points.", "The absorption of a small sphere of it in water has no strong, clear peak between 0.5 and 5 eV, but rises to 49 μm² per μm³ by 5 eV. The sphere's plasmon needs ε₁ near −3.5 and a small ε₂.", "From 5.18 eV to 6.21 eV, ε₁ is negative for one polarisation and positive for another, and that is the widest of several such stretches. But to count as hyperbolic it has to be larger in size than ε₂ in both, and no such range is 0.05 eV wide. Within that stretch it comes nearest at 5.80 eV, where ε is −0.70 + 8.1i along a, 0.74 + 8.0i along b and 1.1 + 8.4i along c."]}, "run_times": {"this_property": ["r²SCAN single point with independent-particle optics (28 atoms, 144 k-points, 221 empty bands): 79 min on 16 vCPUs (AMD EPYC)."]}}